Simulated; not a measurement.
{"formula": "Tb4Sb3", "space_group": "I-43d", "property": "Mössbauer parameters", "of": {"nucleus": "121Sb"}, "method": {"name": "r²SCAN+rVV10", "program": "our DFT code", "known_error": "In our tests its isomer shifts missed 16 measured ones by 0.5 mm/s on average, and its quadrupole couplings missed 83 measured ones of various elements, three of them Sb's, by 10% in the median."}, "notes": ["The parameters are for atoms at rest. Velocities are for the γ ray of 37.13 keV. The coupling is eQVzz, for the ground level's tabulated quadrupole moment Q of −543 mb (Stone, IAEA, INDC(NDS)-0833, 2021).", "The isomer shift is against InSb, from the density at the nucleus by a straight line that is fitted to the measured shifts of 16 sites. In our tests that line put InSb itself at +0.47 mm/s, and not at zero. How well it ranks similar crystals hasn't been tested. Any hyperfine field from the 4f moments of Tb is left out.", "Spin–orbit coupling is left out, which can move the gradients at and beside Sb. In our tests it moved some heavy elements' by next to nothing, and Bi's in Bi₂Se₃ by over half.", "The remaining notes are on the crystal's structure and ground state.", "Tb is calculated as trivalent, with its 4f electrons held in the core, so their moment and levels are left out. Its PAW file is pslibrary's, regenerated with an added f projector that was set by agreement with VASP.", "The ground state's values with spin–orbit coupling are our DFT code's without it, plus the changes that VASP finds in r²SCAN, since our DFT code can't add it with our PAW files that hold 4f electrons in the core."], "values": {"sites": {"Sb": {"isomer_shift_mm_per_s": 1.67, "quadrupole_coupling_mm_per_s": -3.6, "Vzz_1e21_V_per_m2": 8.21, "asymmetry": 0, "Vzz_axis": "along ⟨100⟩"}}}, "structure": {"cell": {"a": 9.162}, "sites": [["Tb", "16c", 0.0718, 0.0718, 0.0718], ["Sb", "12a", 0.375, 0, 0.25]], "relaxed_in": "r²SCAN+rVV10", "starting_structure": "a measured one from the Crystallography Open Database"}, "ground_state": {"method": "r²SCAN+rVV10", "program": "our DFT code", "energy_above_hull_meV_per_atom": 31, "magnetic_order_without_4f_moments": "none"}, "notes_on_the_results": {"notes": ["By Löwdin's projections, Sb's valence shell holds 1.48 s and 3.83 p electrons, of which the p orbital along the axis of Vzz holds 1.25 electrons, and the two across it 1.29 each on average. These counts move charge from anions to cations, so they compare only between sites with like neighbours, and to about 0.03 electron. In our tests an imbalance of under 0.2 electron followed the gradient poorly. In a few test crystals an s electron was worth about −19 mm/s of shift, and a p electron +1."]}, "run_times": {"this_property": ["Our DFT code, r²SCAN+rVV10 single point with electric field gradients (14 atoms, 8×8×8 k-mesh): 15 s on 16 vCPUs (AMD EPYC).", "Our DFT code, r²SCAN+rVV10 single point with electric field gradients (14 atoms, 7×7×7 k-mesh): 33 s on 4 vCPUs (AMD EPYC).", "Our DFT code, r²SCAN+rVV10 single point (14 atoms, 7×7×7 k-mesh): 46 s on 4 vCPUs (AMD EPYC).", "Together these used 9.3 vCPU-minutes."]}}